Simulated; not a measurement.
{"series": "Core levels of the products of the adsorption of the compounds MH3 on bare Co(0001)", "what_changes": "the central atom M", "about": "These values are gathered from the members' own records, and the series may have further members that aren't given here. A pair of members is compared in the methods that have both. The methods disagree on it if two put it in opposite orders, each by more than any stated margin, and it's otherwise too close to tell if one is within that margin. Signs are counted likewise. A percentage is null where the mean size is within the margin. Agreement between methods doesn't show that they're right.", "quantities": [{"quantity": "shift of the named atom's line from the free molecule's, in eV", "methods_and_checks": ["Plane-wave PAW DFT in VASP 6.6.1, as the difference of total energies with and without a core hole, corrected on a surface for the hole's periodic images. Each functional takes the same structure, which r²SCAN+rVV10 in our DFT code relaxed, mostly from a learned potential's proposal. Each element's binding energies are tied to one measured line, so the functionals' agreement on their size shows little, and it's their changes between members that test them. The runs have a frozen core, and on our test molecules r²SCAN's 2p shifts of Al, Si, P and S were on average 6 to 7% larger than all-electron PySCF's, by up to 0.6 eV, and some metals' were off by as large a share or more. A small shift whose initial- and final-state parts nearly cancel can be off by a larger one. A member with unlike atoms of an element gives the sort that its note names. Unless the quantity names an element, that atom can be of another element from one member to the next, as the one that binds comes first. Outside metals each face has its own zero, its vacuum level, so a change of binding energy between faces includes that of their potentials, and spectra wouldn't show it as it stands. Members can differ in their site and coverage, and their own records have the known errors."], "members": [{"member": "PH3", "note": "2p3/2 of P in PH2, bonded to 2 H, and to 3 Co of the surface; counted from free PH3's P bonded to 3 H; its sort is unchecked against measurements", "r²SCAN": -2.6, "RPBE": -2.75, "PBEsol": -2.37}, {"member": "AsH3", "note": "3d5/2 of As, bonded to 3 Co of the surface; counted from free AsH3's As bonded to 3 H; its sort is unchecked against measurements", "r²SCAN": -3.95, "RPBE": -3.89, "PBEsol": -3.47}], "agreement": {"margin": 0.1, "all methods": {"on_each_member's_sign": {"agree": 2, "disagree": 0}, "on_each_pair's_order": {"agree": 1, "disagree": 0}}, "RPBE against r²SCAN": {"on_each_member's_sign": {"agree": 2, "disagree": 0}, "on_each_pair's_order": {"agree": 1, "disagree": 0}, "mean_difference": -0.045, "mean_absolute_difference_as_percent_of_the_mean_size": 3.2, "mean_absolute_difference_in_changes_between_members_as_percent_of_their_mean_size": 15.6}, "PBEsol against r²SCAN": {"on_each_member's_sign": {"agree": 2, "disagree": 0}, "on_each_pair's_order": {"agree": 1, "disagree": 0}, "mean_difference": 0.355, "mean_absolute_difference_as_percent_of_the_mean_size": 10.8, "mean_absolute_difference_in_changes_between_members_as_percent_of_their_mean_size": 18.5}}}, {"quantity": "shift from the substrate's own line, of a surface atom that the species has changed, in eV", "methods_and_checks": ["Plane-wave PAW DFT in VASP 6.6.1, as the difference of total energies with and without a core hole, corrected on a surface for the hole's periodic images. Each functional takes the same structure, which r²SCAN+rVV10 in our DFT code relaxed, mostly from a learned potential's proposal. Each element's binding energies are tied to one measured line, so the functionals' agreement on their size shows little, and it's their changes between members that test them. The runs have a frozen core, and on our test molecules r²SCAN's 2p shifts of Al, Si, P and S were on average 6 to 7% larger than all-electron PySCF's, by up to 0.6 eV, and some metals' were off by as large a share or more. A small shift whose initial- and final-state parts nearly cancel can be off by a larger one. A member with unlike atoms of an element gives the sort that its note names. Unless the quantity names an element, that atom can be of another element from one member to the next, as the one that binds comes first. Outside metals each face has its own zero, its vacuum level, so a change of binding energy between faces includes that of their potentials, and spectra wouldn't show it as it stands. Members can differ in their site and coverage, and their own records have the known errors."], "members": [{"member": "PH3", "note": "2p3/2 of surface Co bonded to 9 Co, and to P of the species; its own record has a doubt; its sort is unchecked against measurements", "r²SCAN": -0.04, "RPBE": -0.05, "PBEsol": -0.07}, {"member": "AsH3", "note": "2p3/2 of surface Co bonded to 9 Co, and to As of the species; its own record has a doubt; its sort is unchecked against measurements", "r²SCAN": -0.05, "RPBE": -0.07, "PBEsol": -0.09}], "agreement": {"margin": 0.1, "all methods": {"on_each_member's_sign": {"agree": 0, "disagree": 0, "too_close_to_tell": 2}, "on_each_pair's_order": {"agree": 0, "disagree": 0, "too_close_to_tell": 1}}, "RPBE against r²SCAN": {"on_each_member's_sign": {"agree": 0, "disagree": 0, "too_close_to_tell": 2}, "on_each_pair's_order": {"agree": 0, "disagree": 0, "too_close_to_tell": 1}, "mean_difference": -0.015, "mean_absolute_difference_as_percent_of_the_mean_size": null, "mean_absolute_difference_in_changes_between_members_as_percent_of_their_mean_size": null}, "PBEsol against r²SCAN": {"on_each_member's_sign": {"agree": 0, "disagree": 0, "too_close_to_tell": 2}, "on_each_pair's_order": {"agree": 0, "disagree": 0, "too_close_to_tell": 1}, "mean_difference": -0.035, "mean_absolute_difference_as_percent_of_the_mean_size": null, "mean_absolute_difference_in_changes_between_members_as_percent_of_their_mean_size": null}}}]}